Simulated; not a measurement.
{"formula": "VW4Se10", "space_group": "R3m", "property": "dielectric response", "method": {"name": "PBEsol+U (U = 2.4 eV on V and 6.2 eV on W) perturbation theory, at 0 K, in its magnetic order", "program": "dft", "known_error": "In our tests of PBEsol on magnetic insulators, nearly all with a U, the electronic permittivity was typically 17% above the measured one (17 crystals, whose mean errors ran from 5 to 40%), and the static one typically 15% off, mostly too high, and at worst by about 43% (19, many measured at room temperature), but no tested crystal was made of layers or chains."}, "notes": ["HSE06, or a U, can also open a gap in a crystal that is really a metal, and an insulator's response then doesn't apply to it.", "The remaining notes are on the crystal's structure and ground state.", "r²SCAN+rVV10 can give a metal moments that are too large, or that the real one lacks, and can choose the wrong order."], "caution": "Some of these results are doubtful; see the notes after them.", "structure": {"cell": {"a": 3.308, "c": 98.1}, "sites": [["V", "3a", 0, 0, 0], ["W", "3a", 0, 0, 0.2], ["W", "3a", 0, 0, 0.3994], ["W", "3a", 0, 0, 0.6002], ["W", "3a", 0, 0, 0.7997], ["Se", "3a", 0, 0, 0.1161], ["Se", "3a", 0, 0, 0.1499], ["Se", "3a", 0, 0, 0.3171], ["Se", "3a", 0, 0, 0.3495], ["Se", "3a", 0, 0, 0.5163], ["Se", "3a", 0, 0, 0.5502], ["Se", "3a", 0, 0, 0.7157], ["Se", "3a", 0, 0, 0.7496], ["Se", "3a", 0, 0, 0.9166], ["Se", "3a", 0, 0, 0.9505]], "relaxed_in": "r²SCAN+rVV10", "starting_structure": "a calculated one, made by putting other elements into a structure from the Materials Project or the Crystallography Open Database and relaxing it with the learned potential PET-OMat"}, "values": {"static_permittivity": null, "electronic_permittivity": null, "ionic_permittivity": null, "refractive_index": null, "principal_refractive_indices": null, "birefringence": null, "reflectance_below_the_gap": null, "electronic_polarisability_Å3_per_formula_unit": null, "static_permittivity_tensor": null, "electronic_permittivity_tensor": null, "born_charges_e": null, "infrared_active_frequencies_cm-1": null, "permittivity_that_each_adds": null, "other_optical_frequencies_cm-1": null, "highest_polar_longitudinal_frequency_cm-1": null}, "ground_state": {"method": "r²SCAN+rVV10", "program": "dft", "energy_above_hull_meV_per_atom": 3, "magnetic_order": "ferromagnetic", "kind_of_order_is_decided_in_this_method": false}, "notes_on_the_results": {"notes": ["In r²SCAN+rVV10 the gap is under 0.3 eV, so the crystal was relaxed again in PBEsol+U, with a U of 2.4 eV on V and 6.2 eV on W. These results are for that crystal, and the structure that is given is the one from which it began. The new cell is 0.7% smaller, and its gap on the k-mesh is 0.32 eV.", "The numbers that follow are only as calculated, and are too unsure to count as results. In PBEsol+U the least direct gap is only 0.17 eV, under our limit of 0.3 eV, below which the response to a field may not be converged.", "The k-mesh may be coarse for the vibrations. It wasn't refined further, since a small error in their forces would change the static permittivity by under 4%.", "Electronic permittivity ε∞, with the ions held: 22.97 in the plane of a and b and 7.62 along c, with a mean of 17.85. Well below the gap and above the vibrations, the mean gives a refractive index of 4.225, and the birefringence is 2.032, with the lower index for a field along c. The least direct gap is only 0.17 eV in PBEsol+U, whose gaps are usually too narrow, so the electronic permittivity and the figures that grow with it may be too large. In our tests r²SCAN's ε∞ was 7% above measurement in GaAs, but 29% in Cu₂O, whose band edge has d states.", "Born charges in e, as means over directions, with their range over an element's sites: V +0.03, W −1.50 to −1.48, Se 0.00 to +0.76.", "Static permittivity, with the ions free and the cell held: 23.5 in the plane of a and b and 7.66 along c, with a mean of 18.2. Of the 0.36 that the ions add to the mean permittivity, 0.18 comes from the vibration at 233 cm⁻¹ (kinetic energy 54% Se and 46% W), 0.11 from that at 233 cm⁻¹ (54% Se and 46% W) and 0.05 from that at 233 cm⁻¹ (54% Se and 46% W). The polar vibrations' mean frequency, weighted by what each adds and taken over inverse squares, is 235 cm⁻¹. That leaves out those under 233 cm⁻¹, which together add under 0.01.", "Optical vibrations at Γ, without the longitudinal shift, run from 10 to 361 cm⁻¹, and number 42. The lowest optical vibration's kinetic energy is 52% W and 47% Se, and the highest one's 75% V and 25% Se. With the field that a long polar wave brings, the highest frequency in any direction is 361 cm⁻¹.", "The lowest frequency is too near zero to tell whether the crystal would distort, since for such a vibration a real one under 20 cm⁻¹ can't be told from an imaginary one.", "The crystal has no gap in r²SCAN+rVV10, and a separate run found one of 0.08 eV in HSE06. That gap is without spin–orbit coupling, which could narrow or close it.", "The remaining notes are on the crystal's structure and ground state.", "The crystal's relaxation moved far from the starting structure.", "The magnetic order is undecided, since the lowest states are too close to rank with confidence.", "The V ions lie on a symmetry axis and, by a rough count from the net moment, may have their d level partly filled, and no run started from a Jahn–Teller distortion that alternates from ion to ion. So r²SCAN+rVV10 could have missed a gap that needs such a distortion, or an order of the orbitals or charges.", "The ground state's bands, in r²SCAN+rVV10, touch or overlap only slightly, and that functional can close a real gap."]}, "run_times": {"this_property": ["r²SCAN+U+rVV10 single point, 8 runs (15 atoms, 49 k-points, spin-polarised): from 22 s (light settings) to 58 s on 4 vCPUs, summing to 5.5 min.", "r²SCAN+U+rVV10 search for the lowest filling of the orbitals, 2 runs (15 atoms, 25 k-points, spin-polarised, light settings): 88 s to 1.8 min each on 4 vCPUs.", "r²SCAN+U+rVV10 relaxation, 2 runs (15 atoms, spin-polarised): 43 s (361 k-points, 2 steps) and 50 s (121 k-points, 6 steps) on 16 vCPUs.", "PBEsol+U single point, 8 runs (15 atoms, 49 k-points, spin-polarised): from 17 s (light settings) to 2.3 min on 4 vCPUs, summing to 7.4 min.", "PBEsol+U single point (15 atoms, 392 k-points, spin-polarised): 42 s on 16 vCPUs (AMD EPYC).", "PBEsol+U search for the lowest filling of the orbitals, 2 runs (15 atoms, 25 k-points, spin-polarised, light settings): 2.5 to 9.7 min each on 4 vCPUs (Intel Xeon).", "PBEsol+U relaxation, 2 runs (15 atoms, 121 k-points, spin-polarised): 17 s (2 steps) and 83 s (8 steps) on 16 vCPUs (AMD EPYC).", "PBEsol+U single point with band energies (15 atoms, 121 k-points, bands at 59 k-points, spin-polarised): 34 s on 16 vCPUs (AMD EPYC).", "PBEsol+U single point with band energies, 2 runs (15 atoms, 121 k-points, spin-polarised): 39 s (bands at 10 k-points) and 68 s (bands at 8 k-points) on 4 vCPUs.", "PBEsol+U DFPT Γ-point phonons, permittivity and Born charges with their ground state (15 atoms, 121 k-points, spin-polarised): 98 min on 32 vCPUs (Intel Xeon).", "Together these used 55 vCPU-hours."]}}